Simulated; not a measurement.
{"case": "Ge in place of Si at the interface of NiSi(101) on Si(111)", "method": "The results below are calculated by density functional theory, and not measured. Each follows the name of its functional. The learned potential PET-MAD relaxed 277 starting structures. From its lowest, r²SCAN in our DFT code (PAW, 500 eV, Gaussian smearing of 0.1 eV) relaxed 20 to 0.02 eV/Å on a shifted 3×3 k-mesh, and gave the listed sites' values on 6×6. The slab has a dipole correction. Its two ends are held, at the distance that PET-MAD's relaxation or else the clean cell gave, unless r²SCAN's stress across it was over 0.3 GPa and so reset that. HSE06, also in our DFT code, ran on the whole cell at r²SCAN's structures. Its value is its difference from r²SCAN on 4×4, added to r²SCAN's. Taking that on 3×3 instead moves the energies and shifts that are given by up to 0.01 eV. For 5 of HSE06's sites our DFT code warned that a state with a gap or unpaired electrons might lie lower, which wasn't pursued. Band edges are the bulk crystal's in the same functional, placed in the cell by the potential at its atoms. For the lower density, only each region's lowest site, and any undistorted rival of a distorted one, were relaxed again by r²SCAN in a wider cell, with spin where they had it and values on 3×3. The meshes leave a change of under about 0.03 eV between the densities unresolved. A site has spin only where a moment is given. Nothing has spin–orbit coupling.", "check_against_measurements": "This method failed its check against measurements: r²SCAN missed 14 segregation and partition energies at silicides and germanides by 0.46 eV (root mean square), against 0.28 eV for guessing zero, though nearly all of those rest on one study each and about half weren't at equilibrium. Its shifts at the lowest site missed 22 measured changes in the effective barrier, mostly at unknown densities of dopant, by 0.26 eV, against 0.29 eV for guessing no change, and had the right sign for only 11 of the 15 that were 0.1 eV or more. No measurement tested the segregation energy from the semiconductor's interior, which site is lowest, the barriers themselves, or any value in HSE06 or at the lower density.", "numerical_checks": "In 24 cases at contacts, r²SCAN single points in VASP came within 0.08 eV of our DFT code's for one segregation energy each and any shift, and a finer k-mesh moved those by up to 0.04 eV. A longer search found no lower site for that energy but for a form of Se in Si that only a dense sheet can take. A slab thinner by a fifth moved four dopants' energies at one contact by up to 0.07 eV from the semiconductor's interior and 0.13 eV from the metal's.", "limits": "This is one ordered interface at 0 K, with one dopant atom in each cell. It has no steps, dislocations, vacancies, clusters or second phases, which can dominate a real sample, and nothing tests whether so much of the dopant would dissolve.", "interface": "Calculated figures here are r²SCAN's, unless another method is named. NiSi (MnP type, space group Pnma, with a = 5.11, b = 3.35 and c = 5.57 Å before straining) is laid with its (101) face on Si(111), and its [1 0 −1] direction along the semiconductor's [1 0 −1]. The semiconductor has r²SCAN's own lattice, and the contact is strained to fit it, by +1.9% along that direction and −0.4% across it. That leaves it under a mean tension of 2.4 GPa, which a relaxed film lacks. That stress lowers a dopant's energy inside the contact by about 0.08 eV for each 5 Å³ that it adds, and does the opposite for one that shrinks the crystal. This orientation was picked because it fits a small cell, and needn't be the one in which a real film grows. The Si ends in a plane of 4 Si. The next plane has 4 Si, and the one over it 4 Ni and 2 Si. At the interface, 3 Si lie off the contact's own sites, and are counted with it. The bonds from the semiconductor to the contact, up to 1.2 times the sum of the covalent radii, are 4 Si–Si of 2.31 to 2.40 Å. The slab has 29 Å of the semiconductor under 15 Å of the contact. The contact's far face is held on the strained crystal's sites, and is bare. Hydrogen closes every bond of the semiconductor's far face. The learned potential PET-MAD searched over where each crystal ends and how the two lie, with single atoms of Ni and Si added or removed, and r²SCAN relaxed 10 of its lowest structures. The lowest of those was taken. Short anneals with that potential then found no lower arrangement of the same atoms. The search may have missed a lower structure, and kept only abrupt ones, so any mixing or further reaction of the two crystals is left out. The structure wasn't compared with a measured one.", "definitions": "The segregation energy is that of the cell with Ge on the lowest site found at the interface, less that with it on the lowest found in one side's interior, both in place of Si. It is negative where the dopant prefers the interface, which reaches from about 4.6 Å under the boundary to 3.5 Å over it. The boundary is the height at which Si, below, meets NiSi. The energies in sites count from that lowest site at the interface. Every cell is neutral and has one dopant, so in an interior too the dopants form a sheet. Its carriers can pass to the other side, 1 to 2 nm away, so that reference isn't a bulk crystal's at a set Fermi level. The shift is the doped cell's barrier for electrons less the clean cell's, from the electrostatic potential at the deep atoms of each side, so that it includes any band bending in the first 1 to 2 nm. The barrier for holes changes by as much the other way. A barrier lies between the Fermi level and a band edge of bulk Si, and is negative where the Fermi level is in that band. Ge was also tried in place of Ni or as an interstitial, with DFT only where the potential put that near the lowest. Sites that replace different atoms are compared at the chemical potentials that the crystals Si and NiSi set.", "dopant_density_in_1e14_per_cm2": 1.95, "segregation_energy_eV": {"from the interior of Si": {"r2SCAN": -0.04, "HSE06": -0.04}, "from the interior of NiSi": {"r2SCAN": -0.47, "HSE06": -0.4}}, "electron_barrier_shift_eV": {"r2SCAN": 0.0, "HSE06": 0.0}, "lowest_site_at_the_interface": {"relaxed_in": "r2SCAN", "place": "the first atomic layer of Si", "sort": "in place of Si", "height_over_the_boundary_A": -1.1, "neighbours": "4 Si at 2.40 to 2.44 Å", "replaces_atom": 113}, "partition_energy_eV": {"inside NiSi less inside Si": {"r2SCAN": 0.43, "HSE06": 0.36}}, "barriers_eV": {"r2SCAN": {"clean": {"for electrons": 0.39, "for holes": 0.39}, "doped": {"for electrons": 0.39, "for holes": 0.39}}, "HSE06": {"clean": {"for electrons": 0.52, "for holes": 0.64}, "doped": {"for electrons": 0.52, "for holes": 0.64}}}, "at_a_lower_density_in_r2SCAN": {"dopant_density_in_1e14_per_cm2": 0.97, "segregation_energy_eV": {"from the interior of Si": -0.03, "from the interior of NiSi": -0.47}, "electron_barrier_shift_eV": 0.0, "neighbours_at_the_interface": "4 Si at 2.40 to 2.44 Å"}, "sites": [{"relaxed_in": "r2SCAN", "place": "the interior of Si", "sort": "in place of Si", "height_over_the_boundary_A": -14.5, "neighbours": "4 Si at 2.39 Å", "replaces_atom": 36, "counts_as_the_interface": false, "energy_eV": {"r2SCAN": 0.04, "HSE06": 0.04}}, {"relaxed_in": "r2SCAN", "place": "the sixth atomic layer of Si", "sort": "in place of Si", "height_over_the_boundary_A": -8.2, "neighbours": "4 Si at 2.39 to 2.40 Å", "replaces_atom": 58, "counts_as_the_interface": false, "energy_eV": {"r2SCAN": 0.03}}, {"relaxed_in": "r2SCAN", "place": "the third atomic layer of Si", "sort": "in place of Si", "height_over_the_boundary_A": -4.2, "neighbours": "4 Si at 2.39 to 2.42 Å", "replaces_atom": 79, "counts_as_the_interface": true, "energy_eV": {"r2SCAN": 0.02, "HSE06": 0.02}, "electron_barrier_shift_eV": {"r2SCAN": 0.0, "HSE06": 0.0}}, {"relaxed_in": "r2SCAN", "place": "the second atomic layer of Si", "sort": "in place of Si", "height_over_the_boundary_A": -1.8, "neighbours": "4 Si at 2.40 to 2.43 Å", "replaces_atom": 80, "counts_as_the_interface": true, "energy_eV": {"r2SCAN": 0.01, "HSE06": 0.0}, "electron_barrier_shift_eV": {"r2SCAN": -0.01, "HSE06": -0.01}}, {"relaxed_in": "r2SCAN", "place": "the first atomic layer of Si", "sort": "in place of Si", "height_over_the_boundary_A": -1.1, "neighbours": "4 Si at 2.39 to 2.42 Å", "replaces_atom": 114, "counts_as_the_interface": true, "energy_eV": {"r2SCAN": 0.02}, "electron_barrier_shift_eV": {"r2SCAN": -0.01}}, {"relaxed_in": "r2SCAN", "place": "the first atomic layer of Si", "sort": "in place of Si", "height_over_the_boundary_A": -1.1, "neighbours": "4 Si at 2.40 to 2.44 Å", "replaces_atom": 113, "counts_as_the_interface": true, "energy_eV": {"r2SCAN": 0.0, "HSE06": 0.0}, "electron_barrier_shift_eV": {"r2SCAN": 0.0, "HSE06": 0.0}}, {"relaxed_in": "r2SCAN", "place": "the interior of NiSi", "sort": "in place of Si", "height_over_the_boundary_A": 8.4, "neighbours": "6 Ni at 2.33 to 2.46 Å", "replaces_atom": 117, "counts_as_the_interface": false, "energy_eV": {"r2SCAN": 0.47, "HSE06": 0.4}}, {"relaxed_in": "r2SCAN", "place": "the interior of NiSi", "sort": "in place of Si", "height_over_the_boundary_A": 10.2, "neighbours": "6 Ni at 2.34 to 2.43 Å", "replaces_atom": 124, "counts_as_the_interface": false, "energy_eV": {"r2SCAN": 0.48}}], "change_in_an_electrons_potential_energy": {"about": "In r²SCAN, with the dopant on that lowest site: the median over the other atoms in slices of 4 Å, against the deep atoms of Si.", "height_over_the_boundary_A": [-30, -27, -23, -18, -14, -10, -6, -2, 2, 6, 10, 14, 16], "eV": [0.0, 0.0, 0.0, 0.0, 0.0, 0.0, 0.0, 0.01, 0.0, 0.0, 0.0, 0.0, 0.01]}, "structures": {"about": "Cartesian positions in Å, both relaxed in r²SCAN. The doped one has the lowest site at the interface, and began from PET-MAD's relaxed structure. Atoms count from 1.", "cell": [[0.0, 6.6678, 0.0], [-7.6993, 0.0, 0.0], [0.0, 0.0, 60.8106]], "boundary_z": 38.18, "held_atoms": [1, 2, 8, 9, 15, 16, 22, 23, 29, 30, 31, 32, 126, 127, 128, 129, 130, 131, 132, 133, 145, 146, 147, 148, 149, 150, 151, 152], "clean": ["Si -5.764 3.333 7.995", "Si -3.839 4.444 8.755", "Si -3.841 4.445 11.110", "Si -1.916 5.556 11.897", "Si -1.918 5.556 14.254", "Si -7.692 6.667 15.041", "Si -7.694 6.668 17.399", "Si -7.689 6.666 7.995", "Si -5.764 1.110 8.755", "Si -5.766 1.111 11.110", "Si -3.841 2.222 11.897", "Si -3.843 2.222 14.254", "Si -1.918 3.333 15.040", "Si -1.919 3.334 17.398", "Si -1.914 3.333 7.995", "Si -7.689 4.444 8.755", "Si -7.691 4.445 11.110", "Si -5.766 5.556 11.897", "Si -5.767 5.556 14.254", "Si -3.843 6.667 15.041", "Si -3.844 6.668 17.399", "Si -3.839 6.666 7.995", "Si -1.914 1.110 8.755", "Si -1.916 1.111 11.110", "Si -7.691 2.222 11.897", "Si -7.692 2.222 14.254", "Si -5.768 3.333 15.040", "Si -5.769 3.334 17.398", "H -5.764 3.333 6.500", "H -7.689 6.666 6.500", "H -1.914 3.333 6.500", "H -3.839 6.666 6.500", "Si -5.769 1.111 18.185", "Si -5.771 1.112 20.543", "Si -3.846 2.223 21.330", "Si -3.848 2.224 23.688", "Si -1.924 3.335 24.477", "Si -1.927 3.335 26.836", "Si -7.701 4.447 27.620", "Si -7.705 4.447 29.979", "Si -5.787 5.563 30.772", "Si -7.694 4.445 18.184", "Si -7.695 4.445 20.542", "Si -5.770 5.556 21.327", "Si -5.771 5.556 23.684", "Si -3.848 6.668 24.470", "Si -3.850 6.668 26.827", "Si -1.921 1.106 27.607", "Si -1.919 1.102 29.961", "Si -7.706 2.220 30.753", "Si -1.919 1.111 18.186", "Si -1.921 1.112 20.544", "Si -7.696 2.223 21.331", "Si -7.697 2.224 23.690", "Si -5.772 3.335 24.477", "Si -5.774 3.337 26.837", "Si -3.850 4.451 27.625", "Si -3.853 4.455 29.987", "Si -1.925 5.557 30.784", "Si -3.844 4.445 18.184", "Si -3.845 4.445 20.541", "Si -1.921 5.556 21.329", "Si -1.922 5.557 23.686", "Si -7.695 6.667 24.469", "Si -7.695 6.666 26.825", "Si -5.773 1.112 27.617", "Si -5.773 1.114 29.975", "Si -3.835 2.222 30.738", "Si -5.798 5.563 33.134", "Si -3.870 0.010 33.894", "Si -3.900 0.019 36.244", "Si -2.466 1.166 39.442", "Si -7.708 2.221 33.108", "Si -5.756 3.308 33.832", "Si -5.720 3.309 36.163", "Si -3.847 4.466 37.010", "Si -4.459 4.518 39.267", "Si -1.931 5.559 33.153", "Si -0.018 0.022 33.955", "Si -0.022 0.046 36.338", "Si -5.736 1.171 39.537", "Si -3.822 2.220 33.085", "Si -1.918 3.331 33.937", "Si -1.917 3.329 36.315", "Si -7.625 4.435 36.931", "Si -6.796 4.504 39.088", "Ni -0.251 4.511 40.892", "Ni -4.119 6.390 40.586", "Ni -2.935 6.154 42.953", "Ni -6.649 4.504 42.990", "Si -1.287 4.507 42.937", "Si -6.411 6.209 41.332", "Si -1.841 6.068 40.905", "Si -4.433 4.504 42.044", "Ni -4.482 4.506 44.382", "Ni -0.663 6.203 44.421", "Si -2.921 6.168 45.222", "Si -6.087 6.167 44.586", "Si -0.969 4.506 45.960", "Ni -0.275 1.161 40.704", "Ni -4.120 2.625 40.572", "Ni -2.932 2.857 42.950", "Ni -6.735 1.175 43.041", "Si -1.319 1.171 42.796", "Si -6.422 2.802 41.316", "Si -1.830 2.938 40.898", "Si -4.513 1.179 42.290", "Ni -4.459 1.173 44.488", "Ni -0.663 2.810 44.419", "Si -2.919 2.846 45.221", "Si -6.087 2.845 44.589", "Si -0.984 1.173 45.986", "Si -5.783 1.142 37.133", "Si -2.011 1.109 37.122", "Ni -7.106 6.168 46.731", "Ni -3.223 4.506 46.779", "Si -5.490 4.506 46.557", "Ni -0.964 4.506 48.223", "Ni -4.854 6.166 48.154", "Ni -3.620 6.172 50.486", "Ni -7.413 4.506 50.539", "Si -1.994 4.506 50.356", "Si -7.100 6.171 48.990", "Si -2.577 6.169 48.375", "Si -5.177 4.506 49.728", "Ni -5.131 4.506 51.980", "Ni -1.325 6.173 51.924", "Ni -0.077 6.173 54.255", "Ni -3.883 4.506 54.311", "Si -6.162 4.506 54.104", "Si -3.571 6.173 52.748", "Si -6.744 6.173 52.130", "Si -1.636 4.506 53.486", "Ni -7.107 2.845 46.732", "Ni -3.230 1.173 46.799", "Si -5.508 1.172 46.588", "Ni -0.968 1.173 48.227", "Ni -4.854 2.846 48.154", "Ni -3.620 2.840 50.486", "Ni -7.413 1.172 50.532", "Si -1.996 1.172 50.365", "Si -7.100 2.842 48.990", "Si -2.577 2.843 48.376", "Si -5.171 1.172 49.724", "Ni -5.131 1.172 51.980", "Ni -1.325 2.839 51.924", "Ni -0.077 2.839 54.255", "Ni -3.883 1.172 54.311", "Si -6.162 1.172 54.104", "Si -3.571 2.839 52.748", "Si -6.744 2.839 52.130", "Si -1.636 1.172 53.486"], "doped": ["Si -5.764 3.333 7.974", "Si -3.839 4.444 8.733", "Si -3.841 4.445 11.088", "Si -1.917 5.556 11.875", "Si -1.918 5.557 14.232", "Si -7.693 6.668 15.019", "Si -7.694 6.669 17.376", "Si -7.689 6.666 7.974", "Si -5.764 1.110 8.733", "Si -5.766 1.111 11.088", "Si -3.841 2.222 11.875", "Si -3.843 2.223 14.232", "Si -1.918 3.334 15.018", "Si -1.920 3.335 17.375", "Si -1.914 3.333 7.974", "Si -7.689 4.444 8.733", "Si -7.691 4.445 11.088", "Si -5.766 5.556 11.875", "Si -5.768 5.557 14.232", "Si -3.843 6.668 15.019", "Si -3.845 6.669 17.376", "Si -3.839 6.666 7.974", "Si -1.914 1.110 8.733", "Si -1.916 1.111 11.088", "Si -7.691 2.222 11.875", "Si -7.692 2.223 14.232", "Si -5.768 3.334 15.018", "Si -5.769 3.335 17.376", "H -5.764 3.333 6.479", "H -7.689 6.666 6.479", "H -1.914 3.333 6.479", "H -3.839 6.666 6.479", "Si -5.770 1.112 18.163", "Si -5.771 1.114 20.521", "Si -3.847 2.225 21.307", "Si -3.849 2.226 23.665", "Si -1.925 3.337 24.453", "Si -1.927 3.338 26.812", "Si -7.702 4.449 27.597", "Si -7.706 4.450 29.955", "Si -5.789 5.568 30.747", "Si -7.695 4.446 18.162", "Si -7.696 4.447 20.519", "Si -5.771 5.557 21.304", "Si -5.772 5.558 23.661", "Si -3.849 6.670 24.448", "Si -3.850 6.671 26.804", "Si -1.922 1.109 27.585", "Si -1.921 1.105 29.938", "Si -7.707 2.223 30.731", "Si -1.920 1.112 18.163", "Si -1.922 1.113 20.521", "Si -7.696 2.225 21.308", "Si -7.698 2.226 23.666", "Si -5.773 3.337 24.453", "Si -5.775 3.339 26.812", "Si -3.852 4.453 27.601", "Si -3.856 4.457 29.962", "Si -1.927 5.559 30.755", "Si -3.845 4.446 18.161", "Si -3.846 4.447 20.519", "Si -1.922 5.558 21.306", "Si -1.923 5.559 23.664", "Si -7.696 6.669 24.447", "Si -7.696 6.669 26.803", "Si -5.774 1.115 27.594", "Si -5.774 1.119 29.952", "Si -3.836 2.225 30.717", "Si -5.801 5.569 33.108", "Si -3.868 0.011 33.869", "Si -3.879 0.012 36.216", "Si -2.466 1.164 39.436", "Si -7.711 2.224 33.087", "Si -5.758 3.316 33.806", "Si -5.721 3.351 36.132", "Si -3.841 4.472 36.997", "Si -4.461 4.515 39.256", "Si -1.933 5.560 33.123", "Si -0.025 0.024 33.929", "Si -0.055 0.040 36.310", "Si -5.736 1.170 39.558", "Si -3.824 2.223 33.065", "Si -1.919 3.335 33.917", "Si -1.918 3.329 36.297", "Si -7.634 4.443 36.918", "Si -6.799 4.505 39.078", "Ni -0.252 4.509 40.884", "Ni -4.120 6.384 40.583", "Ni -2.935 6.152 42.950", "Ni -6.650 4.502 42.987", "Si -1.286 4.506 42.932", "Si -6.412 6.203 41.334", "Si -1.840 6.068 40.900", "Si -4.432 4.502 42.041", "Ni -4.484 4.504 44.380", "Ni -0.666 6.202 44.419", "Si -2.923 6.167 45.220", "Si -6.089 6.166 44.584", "Si -0.971 4.505 45.959", "Ni -0.275 1.159 40.707", "Ni -4.119 2.629 40.571", "Ni -2.932 2.857 42.947", "Ni -6.735 1.174 43.040", "Si -1.321 1.170 42.795", "Si -6.423 2.805 41.317", "Si -1.830 2.935 40.893", "Si -4.511 1.177 42.286", "Ni -4.461 1.172 44.486", "Ni -0.665 2.808 44.417", "Si -2.922 2.845 45.218", "Si -6.088 2.844 44.588", "Si -0.986 1.172 45.985", "Ge -5.791 1.151 37.117", "Si -2.017 1.115 37.110", "Ni -7.107 6.167 46.730", "Ni -3.225 4.505 46.778", "Si -5.492 4.506 46.556", "Ni -0.966 4.505 48.222", "Ni -4.855 6.166 48.153", "Ni -3.621 6.172 50.485", "Ni -7.413 4.506 50.538", "Si -1.995 4.506 50.356", "Si -7.102 6.171 48.988", "Si -2.578 6.169 48.374", "Si -5.178 4.506 49.728", "Ni -5.131 4.506 51.980", "Ni -1.325 6.173 51.924", "Ni -0.077 6.173 54.255", "Ni -3.883 4.506 54.311", "Si -6.162 4.506 54.104", "Si -3.571 6.173 52.748", "Si -6.744 6.173 52.130", "Si -1.636 4.506 53.486", "Ni -7.108 2.844 46.730", "Ni -3.231 1.172 46.797", "Si -5.510 1.171 46.587", "Ni -0.969 1.172 48.226", "Ni -4.856 2.846 48.153", "Ni -3.621 2.840 50.485", "Ni -7.414 1.172 50.531", "Si -1.997 1.172 50.365", "Si -7.102 2.841 48.989", "Si -2.579 2.843 48.374", "Si -5.172 1.172 49.724", "Ni -5.131 1.172 51.980", "Ni -1.325 2.839 51.924", "Ni -0.077 2.839 54.255", "Ni -3.883 1.172 54.311", "Si -6.162 1.172 54.104", "Si -3.571 2.839 52.748", "Si -6.744 2.839 52.130", "Si -1.636 1.172 53.486"]}, "run_times": ["r²SCAN relaxation in our DFT code, 25 runs (152 to 304 atoms): 177 to 469 s each on 16 vCPUs (AMD EPYC, Intel Xeon).", "search of the dopant's sites with the learned potential PET-MAD (152 atoms): 675 s on 16 vCPUs (AMD EPYC).", "r²SCAN single point in our DFT code, 29 runs (2 to 304 atoms): 3 to 673 s each on 16 vCPUs (AMD EPYC).", "HSE06 single point in our DFT code, 12 runs (152 atoms): 261 to 679 s each on 32 vCPUs (AMD EPYC).", "r²SCAN band edges of a bulk crystal in our DFT code, 2 runs (2 atoms): 5 s each on 16 vCPUs (AMD EPYC).", "HSE06 band edges of a bulk crystal in our DFT code (2 atoms): 7 s on 16 vCPUs (AMD EPYC)."]}